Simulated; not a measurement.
{"formula": "CrTiWO6", "space_group": "P4_2nm", "property": "band gap", "method": {"name": "HSE06, without phonons or spin–orbit coupling", "program": "dft", "known_error": "In our tests on 44 magnetic insulators of 3d metals, HSE06 missed the measured gap, mostly an edge of absorption, by 0.7 eV on average, and was usually too wide."}, "notes": ["Those differ slightly, which adds to the error of any difference between the runs, and can by itself fail a check.", "The least direct gap is taken within one spin.", "HSE06's band edges were sought on its k-mesh, at points where the ground state's bands lie at or near their edges, and where its own levels pointed to a narrower gap. So a place that symmetry doesn't fix is usually taken from those bands, and is only rough.", "Spin–orbit coupling, which is left out, may change this gap.", "An atomic sphere holds only a third to three quarters of a 4d or 5d ion's spin.", "Coordinates of k are in the reciprocal axes of the conventional cell.", "The remaining notes are on the crystal's structure and ground state.", "The gap in r²SCAN+U may be too narrow, but a U on Mo or W can also open a gap in a crystal that is really a metal.", "The magnetic orders were compared without spin–orbit coupling, which is strong on W, and can change which is lowest.", "r²SCAN+U can choose the wrong magnetic order, or give one to a crystal that really has none."], "caution": "Some of these results are doubtful; see the notes after them.", "values": {"band_gap_eV": 1.08, "gap_type": "indirect, but nearly direct", "valence_top_at": "R", "conduction_bottom_at": "near k = (0.23, 0.23, 0)", "least_direct_gap_eV": 1.1, "least_direct_gap_at": "near k = (0.23, 0.23, 0)", "band_gap_with_spin_orbit_eV": null, "sizes_of_the_largest_moments_within_atomic_spheres_μB": {"Cr": 2.48, "W": 0.43}}, "structure": {"cell": {"a": 4.573, "c": 9.117}, "sites": [["Cr", "2a", 0, 0, 0], ["Ti", "2a", 0, 0, 0.3384], ["W", "2a", 0, 0, 0.6665], ["O", "4c", 0.196, 0.196, 0.4956], ["O", "4c", 0.1961, 0.1961, 0.833], ["O", "4c", 0.2016, 0.2016, 0.167]], "relaxed_in": "r²SCAN+U (U = 1 eV on Cr, 1.4 eV on Ti and 3 eV on W)", "starting_structure": "a calculated one from the Alexandria database"}, "ground_state": {"method": "r²SCAN+U", "program": "dft", "energy_above_hull_meV_per_atom": 6, "band_gap_eV": 1.2, "band_gap_with_spin_orbit_eV": 1.2, "magnetic_order": "ferromagnetic"}, "notes_on_the_results": {"notes": ["Both edges belong to the majority spin.", "HSE06 can hold up moments and open a false gap in a compound of a 4d or 5d metal that is really a metal, as many ruthenates and molybdates are.", "HSE06 with spin–orbit coupling isn't set up here for magnets. The change that the coupling makes in r²SCAN+U would leave a gap of 1.08 eV, but what it does to this partly filled shell there needn't hold in HSE06."]}, "run_times": {"this_property": ["HSE06 single point with band energies (18 atoms, 75 k-points, bands at 6 k-points, spin-polarised): 53 s on 16 vCPUs (AMD EPYC).", "PBEsol+U single point, 2 runs (18 atoms, 18 k-points, spin-polarised): 11 s each on 4 vCPUs (AMD EPYC).", "PBEsol+U search for the lowest filling of the orbitals (18 atoms, 18 k-points, spin-polarised, light settings): 44 s on 4 vCPUs (AMD EPYC).", "HSE06 single point with band energies (18 atoms, 75 k-points, bands at 6 k-points, spin-polarised): 3.9 min on 16 vCPUs (AMD EPYC).", "Together these used 80 vCPU-minutes."]}}